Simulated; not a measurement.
{"fragment": "(CH3)3CNH2", "formula": "C4H11N", "covered_by": "O*, 12 in the cell, or 10.7 a nm²", "face": "Mo(110)", "about": "Part of a network of reactions for the thermal atomic layer deposition of Mo on itself. The slab was cut from the crystal at rev-vdW-DF2's lattice (a = 3.149 Å), and is 6.7 Å thick, with its lowest 50% of atoms held. In rev-vdW-DF2's tests of this slab with Cl, CO and an adatom, a finer k-mesh than the energies' moved an energy of adsorption by up to 0.03 eV (1.5%), a wider cell (where the site was the same) by 0.02 eV (0.8%), and more held layers by 0.02 eV (0.9%), where the percentages are of those energies' mean size. ", "method": "Plane-wave PAW DFT in our DFT code. rev-vdW-DF2 made the structures and vibrations, from starts that learned potentials proposed, and r²SCAN+rVV10, optB88-vdW and RPBE are single points on those structures. optB88-vdW is close kin to rev-vdW-DF2, so their agreement shows little. RPBE has no dispersion, so it binds large fragments too weakly, to the slab and to each other. A star marks what is adsorbed. Energies are electronic, with no zero-point energy unless they say so. PET-MAD ran with D3 dispersion. The slab is Mo64, with its lowest 32 atoms held, in a cell of 1.12 nm² by 25 Å, with a dipole correction. Its k-mesh is 2×2 shifted for structures and 3×3 for energies, which are extrapolated from a Gaussian smearing of 0.2 eV. Each energy had a search for lower electronic states. rev-vdW-DF2's also tested for a magnet, and the other methods have spin only where it found one. In a bond or a structure the slab's atoms are marked (s) and the layer's (l), and z is from the slab's highest atom under the layer alone. Atoms count as bonded within 1.22 times the sum of their covalent radii plus 0.1 Å, and hollows of different stacking aren't told apart. Wavenumbers are with the slab held still, so by the reduced mass the stretch of a bond to one of its atoms is too low, by up to about half where that atom is much the lighter. The layer is held still too, so the stretch of a heavy atom's bond to one of its light atoms can be several times too low. The layer's copies are spectators, and whatever the equation names is added to them. Every structure has that same count, which stay whole on the slab but are arranged anew, and its energy is taken against the layer alone, as its own search arranged it, which needn't be the lowest way. What is added can squeeze the spectators into the rest of a small cell, which can cost more than on a wide face at this coverage. Only a metal atom that is added, bare or in a complex, may bond to spectators, and not if one of its ligands is their like. Any other bond to one counts as another species, and so as another step. Whether such a layer would form, or last at a process's temperature, isn't tested here.", "the_layer_alone_in_rev-vdW-DF2": {"copies_by_their_bonds": {"O to 3 Mo": 11, "O to 4 Mo": 1}}, "known_errors": ["Against 9 binding energies of H, O and small molecules on Ru, Rh and Ir, derived from measurements, the mean absolute error was 0.33 eV (29% of the mean size) in rev-vdW-DF2, 0.49 (43%) in r²SCAN+rVV10, 0.33 (29%) in optB88-vdW and 0.29 (25%) in RPBE. In rev-vdW-DF2, all of them were too strong. RPBE's error is mostly that of NH₃ and two alkanes, which it binds too weakly or not at all. In rev-vdW-DF2, 7 differences between them of over 0.2 eV (0.61 on average) were 25% off, and 100% had the right sign. So rev-vdW-DF2 missed our pass mark (0.2 eV and 25%, with differences under 50% off and 85% right in sign). Trends between faces are barely tested. No measured case had a halogen, a precursor or a large ligand, or was on Mo or a compound.", "That check is of clean faces. Among spectators only two values were checked, water's binding among O on Ru and CO's barrier to burning among O on Rh (with 0.44 of a layer, against the measured 0.5), and the mean absolute error was 0.18 eV (20% of the mean size) in rev-vdW-DF2, 0.33 (37%) in r²SCAN+rVV10, 0.18 (21%) in optB88-vdW and 0.27 (30%) in RPBE. These are too few for a pass.", "A lower arrangement may exist. A fragment that is no step's reactant has seldom had such a start.", "Of 161 random states and tops on covered faces, a search twice as long from another seed found one lower by over 0.1 eV for 29 (18%), by 1.12 eV at most, and only a higher one for 25. It found one for 1 of the 2 that had none.", "In 14 random cases with no spin in the narrower cells, VASP's r²SCAN+rVV10 gave the saddles' heights over their two ends within 0.008 eV of this program's on average (1.0% of their mean size), and 0.04 eV at worst."], "search": "The learned potential PET-MAD relaxed 72 starts, and then 32 changes to the lowest. Another learned potential relaxed the lowest again. DFT relaxed 3 of the proposed structures.", "reaction": "(CH3)3CNH2(g) → (CH3)3CNH2*", "its_energy_eV": {"covered": {"rev-vdW-DF2": -1.44, "r²SCAN+rVV10": -1.54, "optB88-vdW": -1.56, "RPBE": -0.23, "range": "1.33 eV, 112% of their mean size (0.12 eV without RPBE)", "signs": "agree"}, "clean": {"rev-vdW-DF2": -1.34, "r²SCAN+rVV10": -1.49, "optB88-vdW": -1.4, "RPBE": -0.36}}, "rise_from_the_clean_face_eV": {"rev-vdW-DF2": -0.1, "r²SCAN+rVV10": -0.06, "optB88-vdW": -0.16, "RPBE": 0.13, "range": "0.29 eV, 258% of their mean size (0.10 eV without RPBE)", "signs": "differ, but only by RPBE's"}, "in_rev-vdW-DF2": {"bonded": "N to 1 Mo", "bonded_on_the_clean_face": "N to 1 Mo", "bonds_to_the_slab_Å": {"N14–Mo(s)": [2.35]}, "own_bonds_Å": {"C1–C5": 1.53, "C5–C6": 1.54, "C5–C10": 1.53, "C5–N14": 1.52}, "bader_charge_e": 0.17, "bader_charges_e": {"C1": 0.01, "C5": 0.3, "C6": 0.02, "C10": 0.02, "N14": -1.01}, "work_function_eV": {"the_layer_alone": 5.94, "with_it": 4.78}, "wavenumbers_cm-1": "48 62 66 135 151 180 218 267 287 336 355 403 437 510 616 723 852 903 918 934 996 1012 1123 1149 1173 1259 1327 1348 1355 1381 1421 1425 1434 1446 1458 1465 1563 2929 2937 2949 2993 3004 3010 3015 3021 3054 3257 3332", "to_the_nearest_spectators_Å": ["H15–O(l) 2.05", "H12–O(l) 2.27", "H16–O(l) 2.38"], "structure_Å": "C1 0.00 0.00 3.30; H2 0.10 -1.05 2.99; H3 0.58 0.14 4.22; H4 0.46 0.65 2.53; C5 -1.46 0.38 3.54; C6 -2.03 -0.48 4.67; H7 -3.09 -0.26 4.84; H8 -1.93 -1.56 4.44; H9 -1.49 -0.29 5.61; C10 -1.62 1.86 3.87; H11 -1.10 2.08 4.82; H12 -1.20 2.50 3.09; H13 -2.68 2.12 4.01; N14 -2.28 0.06 2.30; H15 -2.40 -0.97 2.29; H16 -3.22 0.44 2.48; Mo(s) -2.07 0.72 0.05; O(l) -2.34 -2.64 1.10; O(l) -0.78 2.13 0.89; O(l) -3.68 2.15 0.89"}, "run_times": ["a search for a fragment's layers with the learned potential PET-MAD (89 atoms): 1,288 s on 16 vCPUs (AMD EPYC).", "anneals by molecular dynamics, and relaxations with a learned potential, and not DFT (76 atoms): 125 s on one shared H100.", "relaxations with a learned potential, and not DFT, 2 runs (76 to 92 atoms): 2 s each on one shared H100.", "rev-vdW-DF2 relaxation of a slab in our DFT code, 8 runs (76 to 92 atoms): 40 to 378 s each on 16 vCPUs (AMD EPYC).", "rev-vdW-DF2 single point on a slab in our DFT code, with a search for lower electronic states, 4 runs (76 to 92 atoms): 20 to 438 s each on 16 vCPUs (AMD EPYC, Intel Xeon).", "a search for a fragment's poses with the learned potential PET-MAD (80 atoms): 191 s on 16 vCPUs (AMD EPYC).", "a search for a fragment's poses among spectators with the learned potential PET-MAD (92 atoms): 357 s on 16 vCPUs (AMD EPYC).", "r²SCAN+rVV10 single point on a slab in our DFT code, with a search for lower electronic states, 2 runs (76 to 92 atoms): 150 to 847 s each on 16 vCPUs (AMD EPYC, Intel Xeon).", "optB88-vdW single point on a slab in our DFT code, with a search for lower electronic states, 2 runs (76 to 92 atoms): 48 to 68 s each on 16 vCPUs (AMD EPYC).", "RPBE single point on a slab in our DFT code, with a search for lower electronic states, 2 runs (76 to 92 atoms): 35 to 72 s each on 16 vCPUs (AMD EPYC, Intel Xeon).", "rev-vdW-DF2 force constants of an adsorbate by finite differences in our DFT code, 3 runs (92 atoms): 586 to 2,061 s each on 16 vCPUs (AMD EPYC, Intel Xeon)."]}